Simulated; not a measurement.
{"series": "Core levels after adsorption of Hf(NMe2)4 on Ru(0001)", "what_changes": "how the surface is ended", "about": "These values are gathered from the members' own records, and the series may have further members that aren't given here. A pair of members is compared in the methods that have both. The methods disagree on it if two put it in opposite orders, each by more than any stated margin, and it's otherwise too close to tell if one is within that margin. Signs are counted likewise. A percentage is null where the mean size is within the margin. Agreement between methods doesn't show that they're right.", "quantities": [{"quantity": "Hf 4f7/2 binding energy from the Fermi level, in eV", "methods_and_checks": ["Plane-wave PAW DFT in VASP 6.6.1, as the difference of total energies with and without a core hole, corrected on a surface for the hole's periodic images. Each functional takes the same structure, which r²SCAN+rVV10 in our DFT code relaxed, mostly from a learned potential's proposal. Each element's binding energies are tied to one measured line, so the functionals' agreement on their size shows little, and it's their changes between members that test them. The runs have a frozen core, and on our test molecules r²SCAN's 2p shifts of Al, Si, P and S were on average 6 to 7% larger than all-electron PySCF's, by up to 0.6 eV, and some metals' were off by as large a share or more. A small shift whose initial- and final-state parts nearly cancel can be off by a larger one. A member with unlike atoms of an element gives the sort that its note names. Unless the quantity names an element, that atom can be of another element from one member to the next, as the one that binds comes first. Outside metals each face has its own zero, its vacuum level, so a change of binding energy between faces includes that of their potentials, and spectra wouldn't show it as it stands. Members can differ in their site and coverage, and their own records have the known errors."], "members": [{"member": "bare Ru(0001)", "note": "4f7/2 of Hf in Hf(NMe2)4, bonded to 4 N, and to Ru of the surface; its sort is unchecked against measurements", "r²SCAN": 15.11, "RPBE": 14.98, "PBEsol": 14.85}, {"member": "Ru(0001), with a full layer of H in fcc hollows", "note": "4f7/2 of Hf in Hf(NMe2)4 (which has no bond to the surface), bonded to 4 N; its own record has a doubt; its sort is unchecked against measurements", "r²SCAN": 15.07, "RPBE": 14.98, "PBEsol": 14.84}, {"member": "Ru(0001), with a quarter layer of O in hcp hollows (2×2)", "note": "4f7/2 of Hf in Hf(NMe2)4, bonded to 4 N, and to O of the surface; its sort is unchecked against measurements", "r²SCAN": 15.3, "RPBE": 15.19, "PBEsol": 15.02}], "agreement": {"margin": 0.1, "all methods": {"on_each_member's_sign": {"agree": 3, "disagree": 0}, "on_each_pair's_order": {"agree": 2, "disagree": 0, "too_close_to_tell": 1}}, "RPBE against r²SCAN": {"on_each_member's_sign": {"agree": 3, "disagree": 0}, "on_each_pair's_order": {"agree": 2, "disagree": 0, "too_close_to_tell": 1}, "mean_difference": -0.11, "mean_absolute_difference_as_percent_of_the_mean_size": 0.7, "mean_absolute_difference_in_changes_between_members_as_percent_of_their_mean_size": 17.4}, "PBEsol against r²SCAN": {"on_each_member's_sign": {"agree": 3, "disagree": 0}, "on_each_pair's_order": {"agree": 2, "disagree": 0, "too_close_to_tell": 1}, "mean_difference": -0.257, "mean_absolute_difference_as_percent_of_the_mean_size": 1.7, "mean_absolute_difference_in_changes_between_members_as_percent_of_their_mean_size": 21.7}}}, {"quantity": "shift from free Hf(NMe2)4's Hf bonded to 4 N, in eV", "methods_and_checks": ["Plane-wave PAW DFT in VASP 6.6.1, as the difference of total energies with and without a core hole, corrected on a surface for the hole's periodic images. Each functional takes the same structure, which r²SCAN+rVV10 in our DFT code relaxed, mostly from a learned potential's proposal. Each element's binding energies are tied to one measured line, so the functionals' agreement on their size shows little, and it's their changes between members that test them. The runs have a frozen core, and on our test molecules r²SCAN's 2p shifts of Al, Si, P and S were on average 6 to 7% larger than all-electron PySCF's, by up to 0.6 eV, and some metals' were off by as large a share or more. A small shift whose initial- and final-state parts nearly cancel can be off by a larger one. A member with unlike atoms of an element gives the sort that its note names. Unless the quantity names an element, that atom can be of another element from one member to the next, as the one that binds comes first. Outside metals each face has its own zero, its vacuum level, so a change of binding energy between faces includes that of their potentials, and spectra wouldn't show it as it stands. Members can differ in their site and coverage, and their own records have the known errors."], "members": [{"member": "bare Ru(0001)", "note": "4f7/2 of Hf in Hf(NMe2)4, bonded to 4 N, and to Ru of the surface; counted from free Hf(NMe2)4's Hf bonded to 4 N; its sort is unchecked against measurements", "r²SCAN": -0.04, "RPBE": -0.16, "PBEsol": 0.11}, {"member": "Ru(0001), with a full layer of H in fcc hollows", "note": "4f7/2 of Hf in Hf(NMe2)4 (which has no bond to the surface), bonded to 4 N; counted from free Hf(NMe2)4's Hf bonded to 4 N; its own record has a doubt; its sort is unchecked against measurements", "r²SCAN": -0.12, "RPBE": -0.19, "PBEsol": -0.05}, {"member": "Ru(0001), with a quarter layer of O in hcp hollows (2×2)", "note": "4f7/2 of Hf in Hf(NMe2)4, bonded to 4 N, and to O of the surface; counted from free Hf(NMe2)4's Hf bonded to 4 N; its sort is unchecked against measurements", "r²SCAN": 0.32, "RPBE": 0.21, "PBEsol": 0.41}], "agreement": {"margin": 0.1, "all methods": {"on_each_member's_sign": {"agree": 1, "disagree": 1, "too_close_to_tell": 1}, "on_each_pair's_order": {"agree": 2, "disagree": 0, "too_close_to_tell": 1}}, "RPBE against r²SCAN": {"on_each_member's_sign": {"agree": 2, "disagree": 0, "too_close_to_tell": 1}, "on_each_pair's_order": {"agree": 2, "disagree": 0, "too_close_to_tell": 1}, "mean_difference": -0.1, "mean_absolute_difference_as_percent_of_the_mean_size": 62.5, "mean_absolute_difference_in_changes_between_members_as_percent_of_their_mean_size": 11.4}, "PBEsol against r²SCAN": {"on_each_member's_sign": {"agree": 1, "disagree": 0, "too_close_to_tell": 2}, "on_each_pair's_order": {"agree": 2, "disagree": 0, "too_close_to_tell": 1}, "mean_difference": 0.103, "mean_absolute_difference_as_percent_of_the_mean_size": 64.6, "mean_absolute_difference_in_changes_between_members_as_percent_of_their_mean_size": 18.2}}}, {"quantity": "N 1s binding energy from the Fermi level, in eV", "methods_and_checks": ["Plane-wave PAW DFT in VASP 6.6.1, as the difference of total energies with and without a core hole, corrected on a surface for the hole's periodic images. Each functional takes the same structure, which r²SCAN+rVV10 in our DFT code relaxed, mostly from a learned potential's proposal. Each element's binding energies are tied to one measured line, so the functionals' agreement on their size shows little, and it's their changes between members that test them. The runs have a frozen core, and on our test molecules r²SCAN's 2p shifts of Al, Si, P and S were on average 6 to 7% larger than all-electron PySCF's, by up to 0.6 eV, and some metals' were off by as large a share or more. A small shift whose initial- and final-state parts nearly cancel can be off by a larger one. A member with unlike atoms of an element gives the sort that its note names. Unless the quantity names an element, that atom can be of another element from one member to the next, as the one that binds comes first. Outside metals each face has its own zero, its vacuum level, so a change of binding energy between faces includes that of their potentials, and spectra wouldn't show it as it stands. Members can differ in their site and coverage, and their own records have the known errors."], "members": [{"member": "bare Ru(0001)", "note": "1s of N in Hf(NMe2)4, bonded to 2 C and Hf, and to Ru of the surface; its sort is unchecked against measurements", "r²SCAN": 398.69, "RPBE": 398.7, "PBEsol": 398.82}, {"member": "Ru(0001), with a full layer of H in fcc hollows", "note": "1s of N in Hf(NMe2)4 (which has no bond to the surface), bonded to 2 C and Hf; the mean of 1 at 397.53 and 3 at 397.32 in r²SCAN; its own record has a doubt; its sort is unchecked against measurements. With a hole in every cell the work function is under 2 eV, so the species probably draws too many electrons.", "r²SCAN": 397.37, "RPBE": 397.45, "PBEsol": 397.61}, {"member": "Ru(0001), with a quarter layer of O in hcp hollows (2×2)", "note": "1s of N in Hf(NMe2)4, bonded to 2 C and Hf, and to Ru of the surface; its sort is unchecked against measurements", "r²SCAN": 397.57, "RPBE": 397.66, "PBEsol": 397.81}], "agreement": {"margin": 0.1, "all methods": {"on_each_member's_sign": {"agree": 3, "disagree": 0}, "on_each_pair's_order": {"agree": 3, "disagree": 0}}, "RPBE against r²SCAN": {"on_each_member's_sign": {"agree": 3, "disagree": 0}, "on_each_pair's_order": {"agree": 3, "disagree": 0}, "mean_difference": 0.06, "mean_absolute_difference_as_percent_of_the_mean_size": 0.0, "mean_absolute_difference_in_changes_between_members_as_percent_of_their_mean_size": 6.1}, "PBEsol against r²SCAN": {"on_each_member's_sign": {"agree": 3, "disagree": 0}, "on_each_pair's_order": {"agree": 3, "disagree": 0}, "mean_difference": 0.203, "mean_absolute_difference_as_percent_of_the_mean_size": 0.1, "mean_absolute_difference_in_changes_between_members_as_percent_of_their_mean_size": 8.3}}}, {"quantity": "shift from free Hf(NMe2)4's N bonded to 2 C and Hf, in eV", "methods_and_checks": ["Plane-wave PAW DFT in VASP 6.6.1, as the difference of total energies with and without a core hole, corrected on a surface for the hole's periodic images. Each functional takes the same structure, which r²SCAN+rVV10 in our DFT code relaxed, mostly from a learned potential's proposal. Each element's binding energies are tied to one measured line, so the functionals' agreement on their size shows little, and it's their changes between members that test them. The runs have a frozen core, and on our test molecules r²SCAN's 2p shifts of Al, Si, P and S were on average 6 to 7% larger than all-electron PySCF's, by up to 0.6 eV, and some metals' were off by as large a share or more. A small shift whose initial- and final-state parts nearly cancel can be off by a larger one. A member with unlike atoms of an element gives the sort that its note names. Unless the quantity names an element, that atom can be of another element from one member to the next, as the one that binds comes first. Outside metals each face has its own zero, its vacuum level, so a change of binding energy between faces includes that of their potentials, and spectra wouldn't show it as it stands. Members can differ in their site and coverage, and their own records have the known errors."], "members": [{"member": "bare Ru(0001)", "note": "1s of N in Hf(NMe2)4, bonded to 2 C and Hf, and to Ru of the surface; counted from free Hf(NMe2)4's N bonded to 2 C and Hf; its sort is unchecked against measurements", "r²SCAN": 0.78, "RPBE": 0.66, "PBEsol": 0.87}, {"member": "Ru(0001), with a full layer of H in fcc hollows", "note": "1s of N in Hf(NMe2)4 (which has no bond to the surface), bonded to 2 C and Hf; the mean of 1 at -0.43 and 3 at -0.63 in r²SCAN; counted from free Hf(NMe2)4's N bonded to 2 C and Hf; its own record has a doubt; its sort is unchecked against measurements. With a hole in every cell the work function is under 2 eV, so the species probably draws too many electrons.", "r²SCAN": -0.58, "RPBE": -0.61, "PBEsol": -0.5}, {"member": "Ru(0001), with a quarter layer of O in hcp hollows (2×2)", "note": "1s of N in Hf(NMe2)4, bonded to 2 C and Hf, and to Ru of the surface; counted from free Hf(NMe2)4's N bonded to 2 C and Hf; its sort is unchecked against measurements", "r²SCAN": -0.18, "RPBE": -0.22, "PBEsol": -0.01}], "agreement": {"margin": 0.1, "all methods": {"on_each_member's_sign": {"agree": 2, "disagree": 0, "too_close_to_tell": 1}, "on_each_pair's_order": {"agree": 3, "disagree": 0}}, "RPBE against r²SCAN": {"on_each_member's_sign": {"agree": 3, "disagree": 0}, "on_each_pair's_order": {"agree": 3, "disagree": 0}, "mean_difference": -0.0633, "mean_absolute_difference_as_percent_of_the_mean_size": 12.3, "mean_absolute_difference_in_changes_between_members_as_percent_of_their_mean_size": 6.6}, "PBEsol against r²SCAN": {"on_each_member's_sign": {"agree": 2, "disagree": 0, "too_close_to_tell": 1}, "on_each_pair's_order": {"agree": 3, "disagree": 0}, "mean_difference": 0.113, "mean_absolute_difference_as_percent_of_the_mean_size": 22.1, "mean_absolute_difference_in_changes_between_members_as_percent_of_their_mean_size": 6.6}}}, {"quantity": "C 1s binding energy from the Fermi level, in eV", "methods_and_checks": ["Plane-wave PAW DFT in VASP 6.6.1, as the difference of total energies with and without a core hole, corrected on a surface for the hole's periodic images. Each functional takes the same structure, which r²SCAN+rVV10 in our DFT code relaxed, mostly from a learned potential's proposal. Each element's binding energies are tied to one measured line, so the functionals' agreement on their size shows little, and it's their changes between members that test them. The runs have a frozen core, and on our test molecules r²SCAN's 2p shifts of Al, Si, P and S were on average 6 to 7% larger than all-electron PySCF's, by up to 0.6 eV, and some metals' were off by as large a share or more. A small shift whose initial- and final-state parts nearly cancel can be off by a larger one. A member with unlike atoms of an element gives the sort that its note names. Unless the quantity names an element, that atom can be of another element from one member to the next, as the one that binds comes first. Outside metals each face has its own zero, its vacuum level, so a change of binding energy between faces includes that of their potentials, and spectra wouldn't show it as it stands. Members can differ in their site and coverage, and their own records have the known errors."], "members": [{"member": "bare Ru(0001)", "note": "1s of C in Hf(NMe2)4, bonded to 3 H and N; its sort is unchecked against measurements", "r²SCAN": 285.51, "RPBE": 285.44, "PBEsol": 285.37}, {"member": "Ru(0001), with a full layer of H in fcc hollows", "note": "1s of C in Hf(NMe2)4 (which has no bond to the surface), bonded to 3 H and N; its own record has a doubt; its sort is unchecked against measurements", "r²SCAN": 285.08, "RPBE": 285.11, "PBEsol": 285.09}, {"member": "Ru(0001), with a quarter layer of O in hcp hollows (2×2)", "note": "1s of C in Hf(NMe2)4, bonded to 3 H and N; its sort is unchecked against measurements", "r²SCAN": 284.98, "RPBE": 285.0, "PBEsol": 284.91}], "agreement": {"margin": 0.1, "all methods": {"on_each_member's_sign": {"agree": 3, "disagree": 0}, "on_each_pair's_order": {"agree": 2, "disagree": 0, "too_close_to_tell": 1}}, "RPBE against r²SCAN": {"on_each_member's_sign": {"agree": 3, "disagree": 0}, "on_each_pair's_order": {"agree": 2, "disagree": 0, "too_close_to_tell": 1}, "mean_difference": -0.00667, "mean_absolute_difference_as_percent_of_the_mean_size": 0.0, "mean_absolute_difference_in_changes_between_members_as_percent_of_their_mean_size": 18.9}, "PBEsol against r²SCAN": {"on_each_member's_sign": {"agree": 3, "disagree": 0}, "on_each_pair's_order": {"agree": 2, "disagree": 0, "too_close_to_tell": 1}, "mean_difference": -0.0667, "mean_absolute_difference_as_percent_of_the_mean_size": 0.0, "mean_absolute_difference_in_changes_between_members_as_percent_of_their_mean_size": 28.3}}}, {"quantity": "shift from free Hf(NMe2)4's C bonded to 3 H and N, in eV", "methods_and_checks": ["Plane-wave PAW DFT in VASP 6.6.1, as the difference of total energies with and without a core hole, corrected on a surface for the hole's periodic images. Each functional takes the same structure, which r²SCAN+rVV10 in our DFT code relaxed, mostly from a learned potential's proposal. Each element's binding energies are tied to one measured line, so the functionals' agreement on their size shows little, and it's their changes between members that test them. The runs have a frozen core, and on our test molecules r²SCAN's 2p shifts of Al, Si, P and S were on average 6 to 7% larger than all-electron PySCF's, by up to 0.6 eV, and some metals' were off by as large a share or more. A small shift whose initial- and final-state parts nearly cancel can be off by a larger one. A member with unlike atoms of an element gives the sort that its note names. Unless the quantity names an element, that atom can be of another element from one member to the next, as the one that binds comes first. Outside metals each face has its own zero, its vacuum level, so a change of binding energy between faces includes that of their potentials, and spectra wouldn't show it as it stands. Members can differ in their site and coverage, and their own records have the known errors."], "members": [{"member": "bare Ru(0001)", "note": "1s of C in Hf(NMe2)4, bonded to 3 H and N; counted from free Hf(NMe2)4's C bonded to 3 H and N (the mean of 8 such atoms, at 290.92 eV in r²SCAN, which lie from 290.85 to 290.98); its sort is unchecked against measurements", "r²SCAN": -0.36, "RPBE": -0.53, "PBEsol": -0.34}, {"member": "Ru(0001), with a full layer of H in fcc hollows", "note": "1s of C in Hf(NMe2)4 (which has no bond to the surface), bonded to 3 H and N; counted from free Hf(NMe2)4's C bonded to 3 H and N (the mean of 8 such atoms, at 290.92 eV in r²SCAN, which lie from 290.85 to 290.98); its own record has a doubt; its sort is unchecked against measurements", "r²SCAN": -0.84, "RPBE": -0.9, "PBEsol": -0.77}, {"member": "Ru(0001), with a quarter layer of O in hcp hollows (2×2)", "note": "1s of C in Hf(NMe2)4, bonded to 3 H and N; counted from free Hf(NMe2)4's C bonded to 3 H and N (the mean of 8 such atoms, at 290.92 eV in r²SCAN, which lie from 290.85 to 290.98); its sort is unchecked against measurements", "r²SCAN": -0.73, "RPBE": -0.83, "PBEsol": -0.67}], "agreement": {"margin": 0.1, "all methods": {"on_each_member's_sign": {"agree": 3, "disagree": 0}, "on_each_pair's_order": {"agree": 2, "disagree": 0, "too_close_to_tell": 1}}, "RPBE against r²SCAN": {"on_each_member's_sign": {"agree": 3, "disagree": 0}, "on_each_pair's_order": {"agree": 2, "disagree": 0, "too_close_to_tell": 1}, "mean_difference": -0.11, "mean_absolute_difference_as_percent_of_the_mean_size": 17.1, "mean_absolute_difference_in_changes_between_members_as_percent_of_their_mean_size": 22.9}, "PBEsol against r²SCAN": {"on_each_member's_sign": {"agree": 3, "disagree": 0}, "on_each_pair's_order": {"agree": 2, "disagree": 0, "too_close_to_tell": 1}, "mean_difference": 0.05, "mean_absolute_difference_as_percent_of_the_mean_size": 7.8, "mean_absolute_difference_in_changes_between_members_as_percent_of_their_mean_size": 10.4}}}, {"quantity": "shift from the substrate's own line, of a surface atom that the species has changed, in eV", "methods_and_checks": ["Plane-wave PAW DFT in VASP 6.6.1, as the difference of total energies with and without a core hole, corrected on a surface for the hole's periodic images. Each functional takes the same structure, which r²SCAN+rVV10 in our DFT code relaxed, mostly from a learned potential's proposal. Each element's binding energies are tied to one measured line, so the functionals' agreement on their size shows little, and it's their changes between members that test them. The runs have a frozen core, and on our test molecules r²SCAN's 2p shifts of Al, Si, P and S were on average 6 to 7% larger than all-electron PySCF's, by up to 0.6 eV, and some metals' were off by as large a share or more. A small shift whose initial- and final-state parts nearly cancel can be off by a larger one. A member with unlike atoms of an element gives the sort that its note names. Unless the quantity names an element, that atom can be of another element from one member to the next, as the one that binds comes first. Outside metals each face has its own zero, its vacuum level, so a change of binding energy between faces includes that of their potentials, and spectra wouldn't show it as it stands. Members can differ in their site and coverage, and their own records have the known errors."], "members": [{"member": "bare Ru(0001)", "note": "3d5/2 of surface Ru bonded to 9 Ru, and to N of the species; its sort is unchecked against measurements", "r²SCAN": -0.21, "RPBE": -0.21, "PBEsol": -0.18}, {"member": "Ru(0001), with a quarter layer of O in hcp hollows (2×2)", "note": "3d5/2 of surface Ru bonded to 9 Ru, and to N of the species; its sort is unchecked against measurements", "r²SCAN": -0.33, "RPBE": -0.3, "PBEsol": -0.27}], "agreement": {"margin": 0.1, "all methods": {"on_each_member's_sign": {"agree": 2, "disagree": 0}, "on_each_pair's_order": {"agree": 0, "disagree": 0, "too_close_to_tell": 1}}, "RPBE against r²SCAN": {"on_each_member's_sign": {"agree": 2, "disagree": 0}, "on_each_pair's_order": {"agree": 0, "disagree": 0, "too_close_to_tell": 1}, "mean_difference": 0.015, "mean_absolute_difference_as_percent_of_the_mean_size": 5.6, "mean_absolute_difference_in_changes_between_members_as_percent_of_their_mean_size": 25.0}, "PBEsol against r²SCAN": {"on_each_member's_sign": {"agree": 2, "disagree": 0}, "on_each_pair's_order": {"agree": 0, "disagree": 0, "too_close_to_tell": 1}, "mean_difference": 0.045, "mean_absolute_difference_as_percent_of_the_mean_size": 16.7, "mean_absolute_difference_in_changes_between_members_as_percent_of_their_mean_size": 25.0}}}]}